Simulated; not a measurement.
{"material": "amorphous Sc₀.₈Ta₀.₂O₁.₂₄N₀.₃₁ on Si₃Ge", "family": "amorphous insulators on silicon, germanium and other cubic channels", "design": {"channel": "Si3Ge", "host": "Sc", "guest": "Ta", "share": 0.2, "nitrogen": 0.2}, "what": "one periodic stack of amorphous Sc₀.₈Ta₀.₂O₁.₂₄N₀.₃₁ and Si₃Ge(001), with two interfaces", "formula": "Sc40Ta10Ge24N18O74Si64", "method": "A stack is periodic, with two abrupt interfaces on Si₃Ge(001), and has no native oxide, interlayer, hydrogen or fixed charge. The insulator has just enough extra anions to take the electrons of the faces' cut bonds. The channel is an unstrained, ordered cell of eight atoms, and not a random alloy. The insulator was melted and quenched between the faces by the learned potential PET-MAD, with every mass set to 25 u, under restraints that keep the channel whole, its back bonds free of anions, the anions apart and the film unpolarised. Then r²SCAN relaxed it for up to about eight steps at one k-point, with the channel's inner planes held, and lined up the two sides by the potentials at their atoms. The insulator's edges are medians over 6 cells of the glass alone, which PET-MAD quenched and r²SCAN relaxed. They are from PBE0 with 1/ε∞ of exact exchange, in one snapshot of PET-MAD's zero-point and 300 K vibrations. The channel's edges are HSE06's at r²SCAN's lattice, with the valence edge raised as spin–orbit coupling raises r²SCAN's. The code is our DFT code, but for the channel's lattice and spin–orbit shift and the glass's ε∞, which are VASP's.", "check_against_measurements": {"summary": "This method failed its check, against internal photoemission from one group on 12 channels and photoemission from seven groups on silicon. Between channels, a change in the insulator's conduction edge over the channel's valence edge was 0.68 eV off (root mean square), where 0.5 was allowed and predicting no change gives 0.70. A change of insulator was 0.69 eV off for electrons, against 0.64, and 0.87 for holes, against 0.92. Without silica, both were about twice as far off as predicting no change. Against internal photoemission, the conduction edges of insulators other than silica lay 0.5 eV too low on silicon, on average, and 0.5 eV too high on germanium. Barriers for holes were 0.7 eV too high on average, and Al₂O₃'s and HfO₂'s on silicon 0.9 to 2.3 eV too high. Nine of the alloy channels weren't compared, SiGe among them. The channel's gap, which the barrier for electrons subtracts, is unchecked, as are the density, the permittivity and the bonds.", "properties": {}}, "caveats": ["The potential feels no long-range field, and it sets where the ions near the interface end up, and so the interface's dipole. Melting eight pairs again in r²SCAN moved their mean barriers by up to 0.7 eV, and the standard errors leave that out.", "A stack has a gap if r²SCAN gives it over 0.3 eV at its one k-point. The others are averaged in, and the mean is unsound if they are the majority.", "By our own rule, a cell is partly crystallised if its cations' strongest Bragg peak is over half a perfect crystal's. Glassy ones have 0.15 to 0.4 of it, and some lie between.", "The hybrid's gaps of these glasses can miss those of real films by about 2 eV either way. Silica's is 9.9 eV against a measured 8.9 (Afanas'ev and Stesmans, 2000)."], "against_photoemission": "This very pair wasn't compared. In the check's Sc₂O₃ on Si, the insulator's conduction edge over the channel's valence edge is 0.33 eV below one group's measured value, and the barrier for holes is 0.51 eV above what follows from that group's gap of the insulator. Nitrogen moves the valence edge, and this design may miss by another amount.", "this_stack": {"electron_barrier_ev": 1.313, "hole_barrier_ev": 2.396, "r2scan_gap_at_one_k_point_ev": 0.512}, "mean_of_all_stacks": {"electron_barrier_ev": 1.305, "hole_barrier_ev": 2.404, "percent_with_a_gap": 70.0}, "partly_crystallised": false, "strongest_bragg_peak_of_the_cations": 0.348, "mean_atom_of_the_channel_faces": {"bonds_to_insulator_anions": 2.0, "bonds_to_insulator_cations": 0.125, "bonds_along_the_face": 0.0, "share_with_under_four_bonds": 0.062}, "largest_force_left_ev_angstrom": 0.256, "quench_ps": 14.4, "structure_from_learned_potential": {"lattice_angstrom": [[10.99, 0.0, 0.0], [0.0, 10.99, 0.0], [0.0, 0.0, 31.794]], "sites_fractional": [["Si", 0.9747, 0.9788, 0.4399], ["Si", 0.276, 0.285, 0.4488], ["Si", 0.9754, 0.4779, 0.4337], ["Si", 0.2754, 0.7626, 0.4354], ["Si", 0.4651, 0.9808, 0.4265], ["Si", 0.7919, 0.251, 0.4423], ["Si", 0.4745, 0.4648, 0.4193], ["Si", 0.764, 0.776, 0.4306], ["Ge", 0.1274, 0.3701, 0.3941], ["Si", 0.3589, 0.1363, 0.3933], ["Ge", 0.1208, 0.8694, 0.3959], ["Si", 0.3805, 0.6299, 0.3878], ["Ge", 0.6392, 0.3528, 0.3938], ["Si", 0.8843, 0.1222, 0.3916], ["Ge", 0.6201, 0.878, 0.3874], ["Si", 0.8731, 0.6259, 0.3918], ["Si", 0.0043, 0.2491, 0.3474], ["Ge", 0.2429, 0.0021, 0.3483], ["Si", 0.9999, 0.7467, 0.3478], ["Ge", 0.2477, 0.4978, 0.3472], ["Si", 0.4957, 0.2442, 0.3479], ["Ge", 0.7524, 0.0054, 0.346], ["Si", 0.5025, 0.7503, 0.3441], ["Ge", 0.7489, 0.4986, 0.3476], ["Si", 0.1236, 0.1264, 0.3025], ["Si", 0.3764, 0.3736, 0.3025], ["Si", 0.1236, 0.6264, 0.3025], ["Si", 0.3764, 0.8736, 0.3025], ["Si", 0.6236, 0.1264, 0.3025], ["Si", 0.8764, 0.3736, 0.3025], ["Si", 0.6236, 0.6264, 0.3025], ["Si", 0.8764, 0.8736, 0.3025], ["Si", 0.9986, 0.0014, 0.2602], ["Si", 0.2514, 0.2486, 0.2602], ["Si", 0.9986, 0.5014, 0.2602], ["Si", 0.2514, 0.7486, 0.2602], ["Si", 0.4986, 0.0014, 0.2602], ["Si", 0.7514, 0.2486, 0.2602], ["Si", 0.4986, 0.5014, 0.2602], ["Si", 0.7514, 0.7486, 0.2602], ["Ge", 0.1236, 0.3736, 0.217], ["Si", 0.3764, 0.1264, 0.217], ["Ge", 0.1236, 0.8736, 0.217], ["Si", 0.3764, 0.6264, 0.217], ["Ge", 0.6236, 0.3736, 0.217], ["Si", 0.8764, 0.1264, 0.217], ["Ge", 0.6236, 0.8736, 0.217], ["Si", 0.8764, 0.6264, 0.217], ["Si", 0.9986, 0.2486, 0.1728], ["Ge", 0.2514, 0.0014, 0.1728], ["Si", 0.9986, 0.7486, 0.1728], ["Ge", 0.2514, 0.5014, 0.1728], ["Si", 0.4986, 0.2486, 0.1728], ["Ge", 0.7514, 0.0014, 0.1728], ["Si", 0.4986, 0.7486, 0.1728], ["Ge", 0.7514, 0.5014, 0.1728], ["Si", 0.1236, 0.1264, 0.1296], ["Si", 0.3764, 0.3736, 0.1296], ["Si", 0.1236, 0.6264, 0.1296], ["Si", 0.3764, 0.8736, 0.1296], ["Si", 0.6236, 0.1264, 0.1296], ["Si", 0.8764, 0.3736, 0.1296], ["Si", 0.6236, 0.6264, 0.1296], ["Si", 0.8764, 0.8736, 0.1296], ["Si", 0.9986, 0.0037, 0.0849], ["Si", 0.2506, 0.2535, 0.0879], ["Si", 0.0002, 0.4977, 0.0894], ["Si", 0.257, 0.7522, 0.084], ["Si", 0.4997, 0.0023, 0.0867], ["Si", 0.7555, 0.2498, 0.0856], ["Si", 0.4953, 0.506, 0.086], ["Si", 0.747, 0.7537, 0.0861], ["Ge", 0.1199, 0.3732, 0.0451], ["Si", 0.3837, 0.1423, 0.0455], ["Ge", 0.1345, 0.8874, 0.0411], ["Si", 0.3898, 0.6353, 0.0371], ["Ge", 0.624, 0.3789, 0.0449], ["Si", 0.8853, 0.1362, 0.0385], ["Ge", 0.6076, 0.8668, 0.0406], ["Si", 0.8828, 0.6241, 0.0481], ["Si", 0.0354, 0.2374, 0.9938], ["Ge", 0.253, 0.0427, 0.998], ["Si", 0.0124, 0.7402, 0.0067], ["Ge", 0.2356, 0.511, 0.0004], ["Si", 0.5144, 0.2519, 0.9986], ["Ge", 0.7253, 0.0257, 0.0011], ["Si", 0.5341, 0.7047, 0.9791], ["Ge", 0.7481, 0.5096, 0.0004], ["O", 0.7631, 0.4237, 0.9513], ["O", 0.0484, 0.4436, 0.5519], ["Ta", 0.9279, 0.3179, 0.8161], ["N", 0.3973, 0.8954, 0.6094], ["O", 0.8241, 0.8956, 0.5519], ["O", 0.5235, 0.0597, 0.4631], ["Sc", 0.1451, 0.0879, 0.5375], ["Sc", 0.9874, 0.586, 0.6634], ["Sc", 0.3498, 0.569, 0.6056], ["O", 0.04, 0.3475, 0.8675], ["N", 0.5396, 0.9376, 0.5425], ["O", 0.4068, 0.4345, 0.7097], ["O", 0.97, 0.206, 0.5447], ["Sc", 0.6597, 0.7812, 0.5282], ["O", 0.3031, 0.356, 0.8708], ["O", 0.1575, 0.8085, 0.9168], ["O", 0.6922, 0.1033, 0.5652], ["Sc", 0.3021, 0.7413, 0.8227], ["O", 0.6071, 0.144, 0.9781], ["Sc", 0.6436, 0.2996, 0.9174], ["N", 0.4569, 0.8966, 0.7194], ["N", 0.7629, 0.1213, 0.7118], ["Sc", 0.046, 0.7704, 0.862], ["O", 0.0513, 0.2028, 0.8], ["N", 0.5782, 0.1477, 0.8833], ["Sc", 0.1724, 0.2849, 0.6435], ["N", 0.8821, 0.9268, 0.6438], ["O", 0.8096, 0.9243, 0.8114], ["Ta", 0.8837, 0.0883, 0.664], ["O", 0.8138, 0.1607, 0.8008], ["Ta", 0.5556, 0.9923, 0.6048], ["O", 0.4551, 0.8247, 0.7993], ["O", 0.2034, 0.1996, 0.586], ["O", 0.9161, 0.7929, 0.9734], ["O", 0.8311, 0.2022, 0.6241], ["O", 0.6086, 0.0662, 0.7854], ["Sc", 0.5233, 0.7392, 0.8862], ["N", 0.2072, 0.1045, 0.8822], ["Sc", 0.6544, 0.2576, 0.5997], ["N", 0.3529, 0.9949, 0.9538], ["Ta", 0.2603, 0.9492, 0.9046], ["N", 0.5377, 0.14, 0.6381], ["Sc", 0.7788, 0.7756, 0.6803], ["O", 0.6903, 0.6361, 0.5599], ["Sc", 0.591, 0.7718, 0.7561], ["O", 0.2693, 0.4376, 0.7786], ["Ta", 0.3836, 0.8529, 0.5489], ["N", 0.2419, 0.465, 0.9446], ["O", 0.2617, 0.2278, 0.6991], ["Ta", 0.283, 0.8495, 0.7257], ["Sc", 0.4504, 0.2574, 0.8487], ["O", 0.2734, 0.9624, 0.526], ["O", 0.5953, 0.3977, 0.637], ["N", 0.3799, 0.404, 0.4555], ["O", 0.0351, 0.4075, 0.6384], ["O", 0.0462, 0.1499, 0.6656], ["Sc", 0.8493, 0.0746, 0.5294], ["O", 0.1757, 0.8856, 0.8386], ["O", 0.3197, 0.4953, 0.5456], ["Sc", 0.6641, 0.4656, 0.8261], ["Sc", 0.4599, 0.3125, 0.6658], ["O", 0.9837, 0.5933, 0.9074], ["Sc", 0.1489, 0.6215, 0.9247], ["O", 0.6467, 0.8839, 0.866], ["O", 0.863, 0.8804, 0.4457], ["N", 0.2148, 0.2451, 0.497], ["Sc", 0.6886, 0.0488, 0.8426], ["O", 0.9873, 0.7128, 0.5499], ["O", 0.4977, 0.2544, 0.5517], ["Sc", 0.4049, 0.4799, 0.9096], ["Sc", 0.3246, 0.3092, 0.556], ["O", 0.7785, 0.3835, 0.7836], ["Sc", 0.914, 0.4326, 0.9116], ["Sc", 0.3862, 0.5751, 0.4957], ["Sc", 0.5852, 0.0448, 0.6952], ["O", 0.7659, 0.4057, 0.5819], ["O", 0.6131, 0.6943, 0.7022], ["N", 0.6313, 0.8997, 0.6469], ["Sc", 0.2732, 0.5531, 0.7249], ["O", 0.0086, 0.4574, 0.7953], ["O", 0.9183, 0.6899, 0.7146], ["Sc", 0.4336, 0.0004, 0.7804], ["O", 0.3101, 0.7012, 0.6693], ["Sc", 0.9355, 0.3455, 0.5907], ["Sc", 0.1103, 0.6072, 0.53], ["Sc", 0.665, 0.2433, 0.7625], ["Sc", 0.1788, 0.0771, 0.8192], ["Sc", 0.1693, 0.267, 0.915], ["O", 0.1018, 0.536, 0.7115], ["N", 0.1526, 0.1567, 0.9736], ["O", 0.192, 0.9274, 0.6812], ["O", 0.3252, 0.3865, 0.6227], ["Ta", 0.6839, 0.5462, 0.6091], ["O", 0.8018, 0.3648, 0.8635], ["O", 0.5155, 0.6234, 0.6193], ["N", 0.2462, 0.9853, 0.761], ["O", 0.7379, 0.9801, 0.9468], ["O", 0.9301, 0.7076, 0.8148], ["N", 0.8949, 0.3588, 0.4558], ["Ta", 0.9504, 0.8381, 0.5904], ["O", 0.7052, 0.6678, 0.8853], ["O", 0.9783, 0.0127, 0.7354], ["Sc", 0.214, 0.8222, 0.6277], ["O", 0.4077, 0.6234, 0.8605], ["O", 0.5566, 0.4058, 0.8774], ["Ta", 0.8263, 0.0174, 0.7583], ["O", 0.6753, 0.6598, 0.8032], ["O", 0.167, 0.6254, 0.852], ["O", 0.3764, 0.8701, 0.4449], ["N", 0.2269, 0.7098, 0.7605], ["O", 0.4715, 0.7134, 0.523], ["O", 0.6953, 0.7276, 0.4714], ["O", 0.002, 0.0311, 0.4873], ["O", 0.1149, 0.6405, 0.9883], ["O", 0.0523, 0.7311, 0.6305], ["Sc", 0.0406, 0.3373, 0.5019], ["O", 0.8852, 0.8261, 0.8851], ["Ta", 0.7788, 0.7647, 0.84], ["Sc", 0.0219, 0.6307, 0.7597], ["O", 0.2475, 0.6883, 0.4797], ["O", 0.5394, 0.3406, 0.7976], ["Sc", 0.1768, 0.4504, 0.8317], ["O", 0.3536, 0.1631, 0.804], ["N", 0.8063, 0.6225, 0.64], ["O", 0.4671, 0.6254, 0.9414], ["O", 0.732, 0.8833, 0.7355], ["O", 0.0781, 0.9436, 0.5818], ["O", 0.6761, 0.6506, 0.9813], ["Sc", 0.5379, 0.003, 0.9279], ["Sc", 0.7753, 0.798, 0.9362], ["O", 0.7472, 0.1717, 0.4844], ["O", 0.5665, 0.8204, 0.946], ["O", 0.9965, 0.3127, 0.951], ["Sc", 0.1512, 0.0831, 0.7137], ["O", 0.0563, 0.5217, 0.4747], ["O", 0.2613, 0.7137, 0.5756], ["Sc", 0.5739, 0.1244, 0.5158], ["Sc", 0.4945, 0.7693, 0.6612], ["Sc", 0.3729, 0.3049, 0.7533], ["O", 0.4065, 0.8943, 0.8799], ["O", 0.4884, 0.3305, 0.9552], ["O", 0.5174, 0.21, 0.7224]]}, "structure_after_r2scan": {"lattice_angstrom": [[10.99, 0.0, 0.0], [0.0, 10.99, 0.0], [0.0, 0.0, 31.794]], "sites_fractional": [["Si", 0.9644, 0.9768, 0.4379], ["Si", 0.2651, 0.2791, 0.4451], ["Si", 0.9679, 0.4775, 0.4331], ["Si", 0.27, 0.7669, 0.4351], ["Si", 0.4594, 0.9829, 0.4253], ["Si", 0.7884, 0.2458, 0.4431], ["Si", 0.4658, 0.4557, 0.415], ["Si", 0.7554, 0.7743, 0.431], ["Ge", 0.1188, 0.3723, 0.3932], ["Si", 0.3539, 0.1354, 0.3915], ["Ge", 0.1145, 0.8685, 0.3956], ["Si", 0.3791, 0.6331, 0.3884], ["Ge", 0.6355, 0.3485, 0.3931], ["Si", 0.8787, 0.1217, 0.3911], ["Ge", 0.6157, 0.8791, 0.3876], ["Si", 0.8665, 0.6263, 0.3923], ["Si", 0.0008, 0.2467, 0.3466], ["Ge", 0.2403, 0.9989, 0.3474], ["Si", 0.996, 0.7441, 0.3476], ["Ge", 0.2472, 0.4967, 0.3471], ["Si", 0.4935, 0.2412, 0.3466], ["Ge", 0.7503, 0.0035, 0.3455], ["Si", 0.5017, 0.7502, 0.3438], ["Ge", 0.7465, 0.4964, 0.3473], ["Si", 0.1236, 0.1264, 0.3025], ["Si", 0.3764, 0.3736, 0.3025], ["Si", 0.1236, 0.6264, 0.3025], ["Si", 0.3764, 0.8736, 0.3025], ["Si", 0.6236, 0.1264, 0.3025], ["Si", 0.8764, 0.3736, 0.3025], ["Si", 0.6236, 0.6264, 0.3025], ["Si", 0.8764, 0.8736, 0.3025], ["Si", 0.9986, 0.0014, 0.2602], ["Si", 0.2514, 0.2486, 0.2602], ["Si", 0.9986, 0.5014, 0.2602], ["Si", 0.2514, 0.7486, 0.2602], ["Si", 0.4986, 0.0014, 0.2602], ["Si", 0.7514, 0.2486, 0.2602], ["Si", 0.4986, 0.5014, 0.2602], ["Si", 0.7514, 0.7486, 0.2602], ["Ge", 0.1236, 0.3736, 0.217], ["Si", 0.3764, 0.1264, 0.217], ["Ge", 0.1236, 0.8736, 0.217], ["Si", 0.3764, 0.6264, 0.217], ["Ge", 0.6236, 0.3736, 0.217], ["Si", 0.8764, 0.1264, 0.217], ["Ge", 0.6236, 0.8736, 0.217], ["Si", 0.8764, 0.6264, 0.217], ["Si", 0.9986, 0.2486, 0.1728], ["Ge", 0.2514, 0.0014, 0.1728], ["Si", 0.9986, 0.7486, 0.1728], ["Ge", 0.2514, 0.5014, 0.1728], ["Si", 0.4986, 0.2486, 0.1728], ["Ge", 0.7514, 0.0014, 0.1728], ["Si", 0.4986, 0.7486, 0.1728], ["Ge", 0.7514, 0.5014, 0.1728], ["Si", 0.1236, 0.1264, 0.1296], ["Si", 0.3764, 0.3736, 0.1296], ["Si", 0.1236, 0.6264, 0.1296], ["Si", 0.3764, 0.8736, 0.1296], ["Si", 0.6236, 0.1264, 0.1296], ["Si", 0.8764, 0.3736, 0.1296], ["Si", 0.6236, 0.6264, 0.1296], ["Si", 0.8764, 0.8736, 0.1296], ["Si", 0.0007, 0.002, 0.0852], ["Si", 0.251, 0.2521, 0.0879], ["Si", 0.0008, 0.4962, 0.0894], ["Si", 0.2572, 0.7516, 0.0837], ["Si", 0.5006, 0.0008, 0.0866], ["Si", 0.7564, 0.2487, 0.086], ["Si", 0.4954, 0.5049, 0.0863], ["Si", 0.7469, 0.7517, 0.0864], ["Ge", 0.1186, 0.3695, 0.0446], ["Si", 0.3814, 0.1372, 0.0453], ["Ge", 0.1342, 0.8855, 0.0404], ["Si", 0.3879, 0.631, 0.0367], ["Ge", 0.6231, 0.376, 0.0458], ["Si", 0.8873, 0.1345, 0.0388], ["Ge", 0.6074, 0.8629, 0.0401], ["Si", 0.8806, 0.6212, 0.0484], ["Si", 0.037, 0.2321, 0.994], ["Ge", 0.2547, 0.0374, 0.9965], ["Si", 0.0103, 0.737, 0.0077], ["Ge", 0.2334, 0.5076, 0.0003], ["Si", 0.5132, 0.2485, 0.0], ["Ge", 0.7299, 0.0192, 0.0032], ["Si", 0.5326, 0.7037, 0.9801], ["Ge", 0.7451, 0.5065, 0.0012], ["O", 0.7604, 0.4188, 0.9525], ["O", 0.0386, 0.4433, 0.5515], ["Ta", 0.9232, 0.3179, 0.818], ["N", 0.3863, 0.8802, 0.6103], ["O", 0.788, 0.8668, 0.5551], ["O", 0.5149, 0.0644, 0.4618], ["Sc", 0.1296, 0.0846, 0.5329], ["Sc", 0.9776, 0.5838, 0.6618], ["Sc", 0.3613, 0.5535, 0.5929], ["O", 0.0371, 0.3486, 0.8687], ["N", 0.5179, 0.9279, 0.5405], ["O", 0.3993, 0.4281, 0.7089], ["O", 0.9566, 0.2109, 0.5419], ["Sc", 0.6405, 0.7655, 0.5287], ["O", 0.2991, 0.353, 0.8716], ["O", 0.1423, 0.8132, 0.9177], ["O", 0.6844, 0.0884, 0.5657], ["Sc", 0.295, 0.7413, 0.8259], ["O", 0.6073, 0.1395, 0.9803], ["Sc", 0.6425, 0.2955, 0.9184], ["N", 0.4583, 0.9068, 0.7148], ["N", 0.7575, 0.1265, 0.7133], ["Sc", 0.0342, 0.7694, 0.8627], ["O", 0.0418, 0.1989, 0.8032], ["N", 0.5761, 0.1384, 0.886], ["Sc", 0.1639, 0.2827, 0.6376], ["N", 0.8723, 0.9259, 0.645], ["O", 0.7999, 0.914, 0.8074], ["Ta", 0.8812, 0.087, 0.6646], ["O", 0.8089, 0.1536, 0.801], ["Ta", 0.5441, 0.9835, 0.603], ["O", 0.4152, 0.8279, 0.7861], ["O", 0.1932, 0.1946, 0.5814], ["O", 0.9169, 0.7897, 0.9732], ["O", 0.8215, 0.1972, 0.6243], ["O", 0.5974, 0.0671, 0.7912], ["Sc", 0.5191, 0.7294, 0.8874], ["N", 0.2164, 0.1029, 0.8808], ["Sc", 0.645, 0.2484, 0.5994], ["N", 0.3534, 0.985, 0.9517], ["Ta", 0.2549, 0.9425, 0.9031], ["N", 0.5269, 0.1301, 0.637], ["Sc", 0.7721, 0.7717, 0.6802], ["O", 0.6746, 0.6138, 0.5577], ["Sc", 0.5821, 0.7866, 0.7554], ["O", 0.2651, 0.4431, 0.7799], ["Ta", 0.3669, 0.8414, 0.5506], ["N", 0.2365, 0.4651, 0.944], ["O", 0.2633, 0.2192, 0.6874], ["Ta", 0.2883, 0.8447, 0.7327], ["Sc", 0.4424, 0.2456, 0.8518], ["O", 0.2457, 0.9449, 0.5309], ["O", 0.5795, 0.3884, 0.6353], ["N", 0.3658, 0.4024, 0.4504], ["O", 0.0238, 0.4061, 0.637], ["O", 0.0434, 0.146, 0.6605], ["Sc", 0.8507, 0.0634, 0.5322], ["O", 0.1581, 0.8866, 0.8384], ["O", 0.3088, 0.4809, 0.5368], ["Sc", 0.6553, 0.4625, 0.8277], ["Sc", 0.4368, 0.3005, 0.6638], ["O", 0.9746, 0.594, 0.9094], ["Sc", 0.1416, 0.6233, 0.9256], ["O", 0.6317, 0.8698, 0.8609], ["O", 0.8547, 0.8778, 0.4468], ["N", 0.2062, 0.2389, 0.4938], ["Sc", 0.6842, 0.037, 0.844], ["O", 0.9902, 0.7216, 0.5494], ["O", 0.4921, 0.2442, 0.5496], ["Sc", 0.4019, 0.4762, 0.9101], ["Sc", 0.3166, 0.296, 0.5502], ["O", 0.7714, 0.3785, 0.7861], ["Sc", 0.9112, 0.4297, 0.9133], ["Sc", 0.3739, 0.571, 0.489], ["Sc", 0.5873, 0.0342, 0.692], ["O", 0.7543, 0.3964, 0.5822], ["O", 0.6077, 0.6968, 0.7043], ["N", 0.6245, 0.8914, 0.6436], ["Sc", 0.2651, 0.5546, 0.725], ["O", 0.0048, 0.454, 0.7961], ["O", 0.909, 0.6863, 0.7136], ["Sc", 0.4278, 0.0375, 0.7688], ["O", 0.3119, 0.7011, 0.6802], ["Sc", 0.9242, 0.3413, 0.5893], ["Sc", 0.104, 0.6036, 0.5302], ["Sc", 0.6616, 0.2343, 0.7643], ["Sc", 0.1749, 0.0748, 0.818], ["Sc", 0.1675, 0.2632, 0.9148], ["O", 0.0954, 0.5361, 0.7102], ["N", 0.1533, 0.1517, 0.9724], ["O", 0.1946, 0.9122, 0.6836], ["O", 0.3196, 0.3826, 0.617], ["Ta", 0.6735, 0.5375, 0.6091], ["O", 0.7982, 0.3603, 0.8656], ["O", 0.5107, 0.6178, 0.6207], ["N", 0.2395, 0.9962, 0.759], ["O", 0.738, 0.9733, 0.9486], ["O", 0.9226, 0.6994, 0.8151], ["N", 0.8876, 0.358, 0.4552], ["Ta", 0.9283, 0.8373, 0.5887], ["O", 0.7003, 0.6546, 0.883], ["O", 0.9735, 0.0174, 0.7295], ["Sc", 0.2143, 0.7931, 0.6357], ["O", 0.4089, 0.6122, 0.859], ["O", 0.5511, 0.3952, 0.878], ["Ta", 0.8269, 0.0189, 0.7573], ["O", 0.6621, 0.6601, 0.8009], ["O", 0.1624, 0.6251, 0.8556], ["O", 0.371, 0.8736, 0.4453], ["N", 0.208, 0.7076, 0.7633], ["O", 0.4527, 0.6912, 0.5291], ["O", 0.6818, 0.7251, 0.4711], ["O", 0.9932, 0.033, 0.4845], ["O", 0.114, 0.6392, 0.9891], ["O", 0.0401, 0.7363, 0.6307], ["Sc", 0.0326, 0.3373, 0.5008], ["O", 0.8708, 0.8265, 0.8838], ["Ta", 0.7682, 0.7558, 0.8381], ["Sc", 0.0158, 0.6295, 0.759], ["O", 0.2401, 0.6941, 0.4797], ["O", 0.5336, 0.3398, 0.7985], ["Sc", 0.1731, 0.4515, 0.8334], ["O", 0.3446, 0.1737, 0.8028], ["N", 0.7975, 0.6205, 0.6383], ["O", 0.4653, 0.6221, 0.942], ["O", 0.7216, 0.8953, 0.7314], ["O", 0.0017, 0.9778, 0.5689], ["O", 0.6747, 0.6462, 0.9805], ["Sc", 0.5436, 0.0056, 0.9343], ["Sc", 0.7756, 0.7896, 0.9371], ["O", 0.7455, 0.1653, 0.4851], ["O", 0.5653, 0.816, 0.9448], ["O", 0.996, 0.3073, 0.9514], ["Sc", 0.1557, 0.0751, 0.7065], ["O", 0.0501, 0.5205, 0.4742], ["O", 0.2485, 0.6918, 0.5793], ["Sc", 0.5732, 0.116, 0.5147], ["Sc", 0.4894, 0.7659, 0.6621], ["Sc", 0.3823, 0.3196, 0.7582], ["O", 0.3812, 0.8601, 0.8747], ["O", 0.486, 0.3239, 0.9559], ["O", 0.4998, 0.1858, 0.7275]]}, "definitions": "The barrier for holes is the channel's valence edge less the insulator's, and that for electrons is the insulator's conduction edge less the channel's. By our own rule, the glass's valence edge passes over one filled level for every 20 anions, which in oxides usually puts it 0.2 to 0.7 eV under the highest, and with nitrogen can put it further. Its conduction edge passes over up to as many empty levels that are spread over fewer than ten atoms.", "run_times": ["r²SCAN and HSE06 on the channel's crystal in our DFT code (8 atoms): 120 s on 16 vCPUs (Intel Xeon).", "melt, quench and vibrations of the glass with PET-MAD, 6 runs (102 atoms): 1,749 to 1,848 s each on 4 vCPUs (AMD EPYC).", "r²SCAN relaxation of the glass in our DFT code, 6 runs (102 atoms): 150 to 607 s each on 16 vCPUs (AMD EPYC).", "levels of the glass in our DFT code, once with HSE06 and twice with dielectric-dependent PBE0, 6 runs (102 atoms): 208 to 422 s each on 16 vCPUs (AMD EPYC, Intel Xeon).", "melt and quench of the insulator on the channel with PET-MAD, 10 runs (230 atoms): 471 to 2,065 s each on 16 vCPUs (AMD EPYC, Intel Xeon).", "r²SCAN relaxation of the stack in our DFT code, 10 runs (230 atoms): 174 to 432 s each on 16 vCPUs (AMD EPYC, Intel Xeon)."]}